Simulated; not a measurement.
{"formula": "Sr2AlGeP", "space_group": "P2_1/m", "property": "point defect", "of": {"defect": "Ni on Al's site"}, "method": {"name": "r²SCAN+rVV10 supercell at one k-point, searched from several starting structures in PBEsol, corrected for its size, and set against HSE06's band edges", "program": "VASP 6.6.1, with our DFT code for the band edges and the permittivity, and pydefect 0.10.1 for the correction", "known_error": "Twenty-nine levels of Ti to Cu, nearly all in tetrahedral semiconductors, were 0.2 eV from measured ones on average, but both in gaps of over 3.5 eV were 0.8 too high; formation energies were 0.5 eV off for Schottky and Frenkel pairs, nearly all in halides, and a like calculation of neutral oxygen vacancies was 0.8 eV off."}, "notes": ["Charges from +1 to −3 were calculated, in a supercell of 50 atoms whose images lie 10.9 Å apart. There, at one mean-value k-point, away from Γ, VASP relaxed 25 defect structures with PBEsol, and then, with r²SCAN+rVV10, the best at each charge that the defect held. A relaxation stops, often at its first step in the second functional, once it is predicted to gain under 4 meV more in the first or 8 meV in the second, and that gain is counted. One that runs out of steps may have up to 50 meV left. The size correction (after Kumagai and Oba) uses a static permittivity of 17 to 22 by axis.", "Where Ni has a partly filled d or f shell, its levels are less sure, since r²SCAN misplaces such a shell."], "caution": "Some of these results are doubtful; see the notes after them.", "values": {"host_band_gap_eV": 0.68, "stable_charges": [1, 0, -1], "transition_levels": [{"charges": "+1/0", "above_valence_band_eV": 0.07, "below_conduction_band_eV": 0.61}, {"charges": "0/-1", "above_valence_band_eV": 0.36, "below_conduction_band_eV": 0.32}], "formation_energy_with_fermi_level_at_valence_band_top_eV": {"+1": 2.35, "0": 2.42, "-1": 2.79, "-2": 3.58, "-3": 4.71}, "formation_energy_with_fermi_level_in_mid_gap_eV": 2.42, "growth_for_these_energies": {"favours_the_defect": "most", "chemical_potentials_from_elements_at_0_K_eV": {"Ni": -1.23, "Al": -0.23}, "in_equilibrium_with": ["the phases into which the crystal would decompose, in its place", "solid SrGe from the Materials Project", "solid SrAlGe (structure by analogy)", "solid Ni₂Al₃ from the Materials Project"]}, "unpaired_electrons": {"+1": 0, "0": 1, "-1": 2}, "capture_of_a_carrier": {"charge_before": -1, "captures": "hole", "zero_phonon_line_eV": 0.36, "relaxation_energy_eV": 0.17, "mean_phonon_energy_meV": 24, "huang_rhys_factor": 7.0, "classical_barrier_to_nonradiative_capture_eV": 0.06, "emission_peak_if_radiative_eV": null, "emission_width_at_300_K_eV": null}}, "structure": {"cell": {"a": 7.521, "b": 4.246, "c": 9.296, "beta": 107.16}, "sites": [["Sr", "2e", 0.176, 0.25, 0.4004], ["Sr", "2e", 0.2295, 0.25, 0.9625], ["Al", "2e", 0.5078, 0.25, 0.7311], ["Ge", "2e", 0.6812, 0.25, 0.3031], ["P", "2e", 0.8235, 0.25, 0.8238]], "relaxed_in": "r²SCAN+rVV10", "starting_structure": "a calculated one from the Alexandria database"}, "ground_state": {"method": "r²SCAN+rVV10", "program": "our DFT code", "energy_above_hull_meV_per_atom": 47, "magnetic_order": "none"}, "notes_on_the_results": {"notes": ["Aligned by the mean electrostatic potential, HSE06's valence-band top lies 0.20 eV below r²SCAN+rVV10's, and its conduction-band bottom 0.09 eV above r²SCAN+rVV10's, whose gap is 0.40 eV with the supercell's settings. Unless it is said below, a deep level stays put while those edges move, so its depth changes by that edge's shift.", "At a charge of −1, with two unpaired electrons and 59% of the atoms' spin on one Ni, it has 1 P at 2.14 Å and 2 Ge at 2.39 Å, where Al had 1 P at 2.27 Å and 2 Ge at 2.52 Å. At a charge of 0, with one unpaired electron and 46% of the atoms' spin on one Ni, it has 1 P at 2.10 Å and 2 Ge at 2.32 Å, where Al had 1 P at 2.27 Å and 2 Ge at 2.52 Å. At a charge of +1, it has 1 P at 2.06 Å and 2 Ge at 2.31 Å, where Al had 1 P at 2.27 Å and 2 Ge at 2.52 Å.", "These energies put the crystal 47 meV per atom above its competing phases of other formulas, so it is taken as level with them, which narrows the chemical potentials' range or fixes them.", "At a charge of −1 the defect can capture a hole from the valence-band top, which frees 0.36 eV. The atoms then move, by 2.2 amu^½ Å in mass-weighted distance, and give 0.17 eV to phonons, so the emission peaks at 0.20 eV. Of that relaxation, 0.05 eV is the correction for the cell's size, mostly for the ions' polarisation beyond it. The motion and its forces are only those within the cell. By the forces that set off that motion, the phonons' mean energy is 24 meV, and so the Huang–Rhys factor is 7.0. That makes the band 0.15 eV wide at half its height in the cold, and 0.22 eV at 300 K. The two states' parabolas cross 0.06 eV up, which is the classical barrier to capture without light. Any error in HSE06's gap passes into these energies. Stiff modes rule the phonons' mean energy, so the Huang–Rhys factor is a lower bound. This isn't the light of a transition within Ni's own d or f shells, which wasn't calculated. By these energies so much of what the capture frees goes to phonons that it would hardly give light, so its peak and width are only for information. In our tests in GaN, this method's emission peaks were 0.15 to 0.9 eV too low.", "The level (+1/0) lies inside r²SCAN's own valence band, and would leave the gap if it moved with that edge to HSE06's. The level (+1/0) lies so near the valence-band top that the charge +1 may not be stable. Only the nearest neighbours are listed, so longer bonds may be left out.", "The remaining notes are on the crystal's structure and ground state.", "In r²SCAN+rVV10, a gap as narrow as this crystal's is often half the real one, or less."]}, "run_times": {"this_property": ["Our DFT code, r²SCAN single point, 2 runs (10 atoms): 9 s (36 k-points) and 24 s (144 k-points) on 4 vCPUs (AMD EPYC).", "Our DFT code, r²SCAN single point with band energies (10 atoms, 84 k-points, bands at 142 k-points): 16 s on 16 vCPUs (AMD EPYC).", "Our DFT code, r²SCAN single point with band energies, 3 runs (10 atoms, 84 k-points): from 18 s to 19 s (both of those: bands at 30 k-points) on 4 vCPUs (AMD EPYC), summing to 55 s.", "Our DFT code, HSE06 single point with band energies (10 atoms, 48 k-points, bands at 4 k-points): 1.9 min on 16 vCPUs (Intel Xeon).", "Our DFT code, r²SCAN single point with band energies (10 atoms, 72 k-points, bands at 4 k-points): 12 s on 4 vCPUs (Intel Xeon).", "Our DFT code, r²SCAN DFPT Γ-point phonons, permittivity and Born charges with their ground state (10 atoms, 84 k-points, 360-point k-mesh for the density and further k-points of its own for the field's response): 4.4 min on 16 vCPUs (Intel Xeon).", "pydefect, finite-size charge corrections, 28 runs: 2 to 4 s each on 4 vCPUs, summing to 69 s.", "Its runs, timed or not, include those on the perfect crystal, and any on an element, but not those behind its hull of competing phases."]}}